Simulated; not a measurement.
{"material": "amorphous C₇₄Si₂₆ at 2.284 g/cm³", "family": "covalent amorphous films", "design": {"base": "C", "second": "Si", "second_percent": 26, "third": null, "third_percent": 0, "fourth": null, "fourth_percent": 0, "packing": 80}, "nominal_atomic_percent": {"C": 74.0, "Si": 26.0}, "method": "One cell of this glass, which learned potentials quenched from the melt and DFT then relaxed. One cell's values scatter about the glass's. Springs hindered gas molecules from forming while it was hot, and where there is Si they also hinder any O from bonding to C or H. The density is an input. So fast a quench leaves far more dangling bonds than a real film has, and the composition may really crystallise or unmix. VASP then calculated the cells in r²SCAN+rVV10 at one k-point, without spin. A cell counts as relaxed if no force is over 0.15 eV/Å. A learned potential proposes how the ions follow a strain or a field, and directions in which it slides are pinned. That can leave one cell's modulus a fifth too high. The moduli are Voigt's averages, an upper bound. Neighbours are counted within 0.4 Å of the sum of their covalent radii but not across four-membered rings, and their means are over the atoms other than hydrogen. The mean bond length averages each kind of bond's median, and leaves out bonds to hydrogen. The formation energy is from the elements' crystals and molecules, whose runs had their own cutoff and k-meshes, with no correction. The electrons' responses are plain r²SCAN's. The spectrum is of independent electrons on a finer mesh, with the empty bands raised by HSE06's shift. The index is at 633 nm, from ε∞ in a finite field, with that spectrum's dispersion. A defect's absorption can pull a cell's index below √ε∞.", "check_against_measurements": {"summary": "Against measurements on deposited films, at their measured densities, this method's mean error, and its root-mean-square error in a change, were: Young's modulus 15% high and 31% (9 cases, and 4 with no value); index 31% high and 76% (10 cases, and 7 with no value); dielectric constant κ 4% low and 23% (13 cases, and 1 with no value). Over amorphous materials of all sorts, they were 1% high and 2% for 50 bond lengths, and 1% high and 13% for 53 coordination numbers. The index did no better than predicting no change. No formation energy or thermal conductivity was compared.", "properties": {"Young's modulus": {"bar": "missed, with an error in a change of 31%, against a bar of 22% and 143% for predicting no change", "least_change_taken_as_resolved": "37%"}, "dielectric constant κ": {"bar": "missed, with an error in a change of 23%, against a bar of 15% and 40% for predicting no change", "least_change_taken_as_resolved": "27%"}, "mean bond length": {"bar": "missed, with an error in a change of 2.7% among films, against a bar of 2% and 22% for predicting no change", "least_change_taken_as_resolved": "4%"}, "mean coordination number": {"bar": "missed, with an error in a change of 13% (15% among films), against a bar of 10% and 69% for predicting no change", "least_change_taken_as_resolved": "17%"}}, "failed": {"refractive index": "an error in a change of 76%, against a bar of 3.5% and 18% for predicting no change"}}, "atoms_in_the_cell": {"C": 74, "Si": 26}, "density_g_per_cm3": 2.284, "youngs_modulus_gpa": 180.545, "mean_coordination": 3.42, "mean_bond_length_angstrom": 1.719, "formation_energy_ev_per_atom": 0.562, "pressure_gpa": -2.864, "bulk_modulus_gpa": 119.694, "shear_modulus_gpa": 72.299, "hse06_gap_between_levels_at_gamma_ev": 0.677, "failures": ["It gave no response to a field. Its gap in r²SCAN is under 0.25 eV, which is too narrow for a finite field."], "structure_from_the_learned_potential": {"cubic_cell_side_angstrom": 10.558, "positions_angstrom": {"C": [[8.263, 0.491, 6.755], [2.763, 7.555, 3.861], [5.718, 7.731, 4.08], [1.55, 6.856, 4.039], [0.19, 0.21, 8.028], [10.256, 2.195, 1.031], [10.171, 3.434, 1.671], [1.233, 5.404, 9.801], [2.592, 9.624, 6.671], [6.656, 3.209, 3.361], [8.491, 1.107, 8.062], [2.703, 8.371, 6.062], [4.139, 0.352, 1.087], [3.181, 7.561, 2.451], [5.493, 0.976, 3.619], [5.385, 10.365, 0.378], [8.55, 3.46, 9.608], [0.168, 5.508, 5.697], [0.681, 6.996, 2.793], [9.753, 0.952, 8.681], [8.331, 8.492, 8.457], [4.162, 5.26, 1.595], [10.277, 8.203, 3.192], [4.738, 8.816, 4.515], [10.025, 3.242, 5.057], [5.729, 2.191, 2.926], [9.546, 9.559, 0.7], [3.231, 2.476, 0.117], [1.909, 7.177, 6.38], [4.269, 6.502, 2.292], [8.459, 4.654, 10.029], [0.013, 5.955, 1.953], [8.486, 5.992, 10.333], [6.207, 4.423, 2.689], [1.263, 6.488, 5.371], [1.16, 2.97, 8.885], [2.733, 3.804, 0.073], [0.349, 9.434, 2.996], [6.098, 4.723, 7.602], [6.578, 5.8, 2.977], [5.343, 8.834, 0.091], [6.503, 5.772, 8.104], [0.405, 4.086, 5.677], [5.659, 9.689, 7.503], [8.985, 7.243, 6.101], [1.805, 7.718, 1.844], [0.878, 7.995, 8.699], [3.08, 5.057, 0.696], [4.065, 1.895, 1.075], [1.252, 9.135, 1.875], [2.994, 10.362, 9.405], [0.421, 9.22, 0.515], [2.972, 10.138, 0.367], [5.074, 4.171, 1.919], [4.867, 2.697, 1.92], [0.758, 7.966, 10.246], [10.385, 4.606, 2.037], [10.428, 0.289, 3.04], [9.406, 6.042, 5.484], [3.439, 8.206, 4.836], [7.439, 6.077, 4.136], [1.648, 4.02, 9.775], [6.607, 8.001, 0.008], [3.309, 0.294, 6.104], [1.591, 10.224, 0.946], [8.796, 3.849, 4.548], [2.203, 5.998, 0.158], [6.997, 7.324, 4.719], [2.042, 7.416, 0.381], [5.434, 6.762, 3.086], [6.026, 0.702, 4.85], [7.755, 7.886, 5.794], [7.708, 2.965, 4.268], [8.523, 5.302, 4.653]], "Si": [[7.456, 6.907, 1.332], [5.029, 10.12, 5.86], [4.158, 10.352, 3.075], [3.651, 8.417, 0.731], [2.437, 0.722, 4.451], [7.274, 1.702, 5.618], [0.136, 1.278, 4.659], [10.346, 6.36, 0.151], [1.645, 3.8, 7.109], [1.116, 1.242, 1.903], [5.843, 2.915, 7.238], [2.647, 1.684, 9.127], [1.434, 6.287, 7.961], [7.366, 9.297, 7.078], [4.807, 9.876, 9.042], [8.126, 9.358, 10.091], [7.349, 7.041, 9.13], [3.533, 2.059, 7.01], [10.154, 2.394, 9.714], [10.017, 10.405, 6.386], [9.889, 8.202, 7.499], [9.12, 0.581, 1.624], [8.694, 8.608, 2.356], [7.272, 2.171, 8.982], [7.004, 0.699, 0.276], [1.661, 9.678, 8.272]]}}, "structure_relaxed_by_dft": {"cubic_cell_side_angstrom": 10.558, "positions_angstrom": {"C": [[8.306, 0.532, 6.749], [2.764, 7.489, 3.863], [5.714, 7.753, 4.04], [1.54, 6.762, 4.046], [0.179, 0.209, 7.974], [0.024, 2.377, 0.983], [10.384, 3.532, 1.586], [1.263, 5.436, 9.662], [2.617, 9.572, 6.687], [6.63, 3.243, 3.374], [8.525, 1.132, 8.056], [2.752, 8.305, 6.067], [4.094, 0.377, 1.08], [3.164, 7.561, 2.451], [5.536, 0.969, 3.599], [5.333, 10.408, 0.335], [8.607, 3.45, 9.634], [0.177, 5.508, 5.976], [0.673, 7.01, 2.823], [9.784, 0.964, 8.673], [8.288, 8.508, 8.475], [4.152, 5.271, 1.555], [10.261, 8.183, 3.267], [4.714, 8.845, 4.439], [10.059, 3.25, 5.061], [5.736, 2.207, 2.931], [9.494, 9.434, 0.743], [3.26, 2.503, 0.057], [1.971, 7.128, 6.377], [4.262, 6.499, 2.255], [8.488, 4.649, 10.048], [10.556, 6.001, 1.969], [8.434, 5.987, 10.372], [6.172, 4.432, 2.723], [1.283, 6.403, 5.379], [1.187, 2.952, 8.811], [2.805, 3.849, 10.487], [0.32, 9.404, 3.024], [6.097, 4.696, 7.613], [6.588, 5.807, 2.964], [5.287, 8.796, 0.05], [6.493, 5.766, 8.088], [0.376, 4.025, 5.792], [5.641, 9.702, 7.481], [8.95, 7.267, 6.131], [1.774, 7.706, 1.853], [0.804, 8.04, 8.691], [3.111, 5.092, 0.583], [4.034, 1.923, 1.068], [1.228, 9.131, 1.903], [2.974, 10.365, 9.399], [0.371, 9.213, 0.538], [2.932, 10.162, 0.365], [5.039, 4.176, 1.93], [4.836, 2.72, 1.939], [0.724, 7.986, 10.244], [10.429, 4.688, 2.094], [10.342, 0.294, 3.072], [9.394, 6.049, 5.591], [3.44, 8.172, 4.816], [7.465, 6.105, 4.135], [1.725, 4.053, 9.619], [6.565, 7.963, 0.026], [3.3, 0.206, 6.135], [1.548, 10.228, 0.956], [8.813, 3.87, 4.531], [2.233, 6.039, 0.043], [6.998, 7.355, 4.699], [2.01, 7.434, 0.355], [5.425, 6.763, 3.067], [6.063, 0.684, 4.84], [7.736, 7.92, 5.784], [7.752, 2.992, 4.246], [8.565, 5.346, 4.661]], "Si": [[7.38, 6.855, 1.349], [5.033, 10.096, 5.814], [4.174, 10.388, 3.081], [3.625, 8.456, 0.763], [2.571, 1.144, 4.504], [7.291, 1.727, 5.605], [0.179, 1.349, 4.652], [10.324, 6.379, 0.141], [1.722, 3.616, 7.05], [1.026, 1.17, 1.928], [5.873, 2.894, 7.229], [2.68, 1.675, 9.08], [1.247, 6.368, 7.878], [7.336, 9.307, 7.091], [4.804, 9.865, 9.062], [8.081, 9.289, 10.138], [7.316, 7.035, 9.125], [3.56, 2.004, 6.863], [10.223, 2.401, 9.722], [10.024, 10.366, 6.334], [9.832, 8.266, 7.503], [8.769, 0.142, 1.945], [8.641, 8.437, 2.438], [7.291, 2.173, 9.039], [6.985, 0.648, 0.286], [1.671, 9.661, 8.27]]}}, "run_times": ["melt and quenches on learned NEPs in LAMMPS, and an anneal on PET-MAD-S 1.6, 6 runs (100 atoms): 6,305 to 7,276 s each on 4 vCPUs (AMD EPYC).", "r²SCAN+rVV10 relaxation in VASP, 6 runs (100 atoms): 384 to 872 s each on 16 vCPUs (AMD EPYC).", "r²SCAN response to a field in VASP, with no result, 3 runs: 92 to 97 s each on 16 vCPUs (AMD EPYC).", "r²SCAN+rVV10 elastic constants in VASP, 6 runs (100 atoms): 699 to 1,210 s each on 16 vCPUs (AMD EPYC, Intel Xeon).", "HSE06 levels in VASP, 4 runs (100 atoms): 81 to 232 s each on 16 vCPUs (AMD EPYC, Intel Xeon).", "r²SCAN optical spectrum in VASP, 4 runs (100 atoms): 422 to 500 s each on 16 vCPUs (AMD EPYC).", "r²SCAN response to a field in VASP (100 atoms): 3,805 s on 16 vCPUs (AMD EPYC).", "r²SCAN+rVV10 force constants in VASP (100 atoms): 713 s on 16 vCPUs (AMD EPYC)."]}